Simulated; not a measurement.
{"series": "on several surfaces: first AlMe₂Cl monomer binds at X–H and loses Me as CH₄; and in this step H₂O₂ puts one oxygen into the grafted atom's bond to Me", "what_changes": "the surface", "about": "These values are gathered from the members' own records, and the series may have further members that aren't given here. A pair of members is compared in the methods that have both. The methods disagree on it if two put it in opposite orders, each by more than any stated margin, and it's otherwise too close to tell if one is within that margin. Signs are counted likewise. A percentage is null where the mean size is within the margin. Agreement between methods doesn't show that they're right.", "quantities": [{"quantity": "the barrier from the lowest earlier minimum on the surface to the saddle, in eV", "methods_and_checks": ["Plane-wave PAW DFT on slabs in VASP 6.6.1, with no zero-point terms. A learned potential proposed the structures, r²SCAN+rVV10 converged them, and any other method is a single point on those. This sort of step hasn't been checked against measurements. Where 17 of our saddles' energies from the gas were set against experiments, mostly for small molecules on silicon and metals, r²SCAN+rVV10 was off by 0.38 eV on average (70% of their mean size), and too low in 16. On the same structures the error was 0.30 eV (55%) in rev-vdW-DF2, 0.28 eV (51%) in RPBE. These checks, and any counts of repeated searches, are from calculations in our DFT code, another code. On our DFT code's structures for 81 cases, VASP's barriers and energies differed from that code's by a mean 0.016 eV in r²SCAN+rVV10 (1.4% of their mean size), by 0.009 eV or less in HSE06-D3(BJ) and RPBE (under 1%), and by 0.031 eV in rev-vdW-DF2 (3%). In the 38 quickest of 64 cases that were repeated whole, r²SCAN+rVV10's values differed by a median 0.013 eV (1%). But three of those searches ended with another path or site, and had values up to fourfold, or 1.5 eV, apart. RPBE has no dispersion term, so can put a state that dispersion binds, as it does a large adsorbed molecule, far too high. The methods' agreement is therefore also counted without it."], "members": [{"member": "hydroxylated α-Al₂O₃(0001), with 15.3 bridging OH per nm²", "note": "Its own record lists a doubt.", "r²SCAN+rVV10": 0.51, "HSE06-D3(BJ)": 0.94, "rev-vdW-DF2": 0.41, "RPBE": 0.47}, {"member": "α-cristobalite SiO₂(101) with 4.9 single silanols per nm²", "note": "Its own record lists a doubt.", "r²SCAN+rVV10": 1.15, "HSE06-D3(BJ)": 1.66, "rev-vdW-DF2": 1.07, "RPBE": 1.2}], "agreement": {"margin": 0.03, "all methods but RPBE": {"on_each_member's_sign": {"agree": 2, "disagree": 0}, "on_each_pair's_order": {"agree": 1, "disagree": 0}}, "all methods": {"on_each_member's_sign": {"agree": 2, "disagree": 0}, "on_each_pair's_order": {"agree": 1, "disagree": 0}}, "HSE06-D3(BJ) against r²SCAN+rVV10": {"on_each_member's_sign": {"agree": 2, "disagree": 0}, "on_each_pair's_order": {"agree": 1, "disagree": 0}, "mean_difference": 0.47, "mean_absolute_difference_as_percent_of_the_mean_size": 56.6, "mean_absolute_difference_in_changes_between_members_as_percent_of_their_mean_size": 12.5}, "rev-vdW-DF2 against r²SCAN+rVV10": {"on_each_member's_sign": {"agree": 2, "disagree": 0}, "on_each_pair's_order": {"agree": 1, "disagree": 0}, "mean_difference": -0.09, "mean_absolute_difference_as_percent_of_the_mean_size": 10.8, "mean_absolute_difference_in_changes_between_members_as_percent_of_their_mean_size": 3.1}, "RPBE against r²SCAN+rVV10": {"on_each_member's_sign": {"agree": 2, "disagree": 0}, "on_each_pair's_order": {"agree": 1, "disagree": 0}, "mean_difference": 0.005, "mean_absolute_difference_as_percent_of_the_mean_size": 5.4, "mean_absolute_difference_in_changes_between_members_as_percent_of_their_mean_size": 14.1}}}, {"quantity": "the largest rise on the whole way from the reactants to the products, any desorption included, in eV", "methods_and_checks": ["Plane-wave PAW DFT on slabs in VASP 6.6.1, with no zero-point terms. A learned potential proposed the structures, r²SCAN+rVV10 converged them, and any other method is a single point on those. This sort of step hasn't been checked against measurements. Where 17 of our saddles' energies from the gas were set against experiments, mostly for small molecules on silicon and metals, r²SCAN+rVV10 was off by 0.38 eV on average (70% of their mean size), and too low in 16. On the same structures the error was 0.30 eV (55%) in rev-vdW-DF2, 0.28 eV (51%) in RPBE. These checks, and any counts of repeated searches, are from calculations in our DFT code, another code. On our DFT code's structures for 81 cases, VASP's barriers and energies differed from that code's by a mean 0.016 eV in r²SCAN+rVV10 (1.4% of their mean size), by 0.009 eV or less in HSE06-D3(BJ) and RPBE (under 1%), and by 0.031 eV in rev-vdW-DF2 (3%). In the 38 quickest of 64 cases that were repeated whole, r²SCAN+rVV10's values differed by a median 0.013 eV (1%). But three of those searches ended with another path or site, and had values up to fourfold, or 1.5 eV, apart. RPBE has no dispersion term, so can put a state that dispersion binds, as it does a large adsorbed molecule, far too high. The methods' agreement is therefore also counted without it."], "members": [{"member": "hydroxylated α-Al₂O₃(0001), with 15.3 bridging OH per nm²", "note": "Its own record lists a doubt.", "r²SCAN+rVV10": 0.64, "HSE06-D3(BJ)": 0.94, "rev-vdW-DF2": 0.58, "RPBE": 0.47}, {"member": "α-cristobalite SiO₂(101) with 4.9 single silanols per nm²", "note": "Its own record lists a doubt.", "r²SCAN+rVV10": 1.15, "HSE06-D3(BJ)": 1.66, "rev-vdW-DF2": 1.07, "RPBE": 1.2}], "agreement": {"margin": 0.03, "all methods but RPBE": {"on_each_member's_sign": {"agree": 2, "disagree": 0}, "on_each_pair's_order": {"agree": 1, "disagree": 0}}, "all methods": {"on_each_member's_sign": {"agree": 2, "disagree": 0}, "on_each_pair's_order": {"agree": 1, "disagree": 0}}, "HSE06-D3(BJ) against r²SCAN+rVV10": {"on_each_member's_sign": {"agree": 2, "disagree": 0}, "on_each_pair's_order": {"agree": 1, "disagree": 0}, "mean_difference": 0.405, "mean_absolute_difference_as_percent_of_the_mean_size": 45.3, "mean_absolute_difference_in_changes_between_members_as_percent_of_their_mean_size": 41.2}, "rev-vdW-DF2 against r²SCAN+rVV10": {"on_each_member's_sign": {"agree": 2, "disagree": 0}, "on_each_pair's_order": {"agree": 1, "disagree": 0}, "mean_difference": -0.07, "mean_absolute_difference_as_percent_of_the_mean_size": 7.8, "mean_absolute_difference_in_changes_between_members_as_percent_of_their_mean_size": 3.9}, "RPBE against r²SCAN+rVV10": {"on_each_member's_sign": {"agree": 2, "disagree": 0}, "on_each_pair's_order": {"agree": 1, "disagree": 0}, "mean_difference": -0.06, "mean_absolute_difference_as_percent_of_the_mean_size": 12.3, "mean_absolute_difference_in_changes_between_members_as_percent_of_their_mean_size": 43.1}}}, {"quantity": "the saddle's energy from the gas, in eV", "methods_and_checks": ["Plane-wave PAW DFT on slabs in VASP 6.6.1, with no zero-point terms. A learned potential proposed the structures, r²SCAN+rVV10 converged them, and any other method is a single point on those. This sort of step hasn't been checked against measurements. Where 17 of our saddles' energies from the gas were set against experiments, mostly for small molecules on silicon and metals, r²SCAN+rVV10 was off by 0.38 eV on average (70% of their mean size), and too low in 16. On the same structures the error was 0.30 eV (55%) in rev-vdW-DF2, 0.28 eV (51%) in RPBE. These checks, and any counts of repeated searches, are from calculations in our DFT code, another code. On our DFT code's structures for 81 cases, VASP's barriers and energies differed from that code's by a mean 0.016 eV in r²SCAN+rVV10 (1.4% of their mean size), by 0.009 eV or less in HSE06-D3(BJ) and RPBE (under 1%), and by 0.031 eV in rev-vdW-DF2 (3%). In the 38 quickest of 64 cases that were repeated whole, r²SCAN+rVV10's values differed by a median 0.013 eV (1%). But three of those searches ended with another path or site, and had values up to fourfold, or 1.5 eV, apart. RPBE has no dispersion term, so can put a state that dispersion binds, as it does a large adsorbed molecule, far too high. The methods' agreement is therefore also counted without it."], "members": [{"member": "hydroxylated α-Al₂O₃(0001), with 15.3 bridging OH per nm²", "note": "Its own record lists a doubt.", "r²SCAN+rVV10": -0.36, "HSE06-D3(BJ)": 0.25, "rev-vdW-DF2": -0.37, "RPBE": 0.39}, {"member": "α-cristobalite SiO₂(101) with 4.9 single silanols per nm²", "note": "Its own record lists a doubt.", "r²SCAN+rVV10": 0.23, "HSE06-D3(BJ)": 0.81, "rev-vdW-DF2": 0.21, "RPBE": 0.79}], "agreement": {"margin": 0.03, "all methods but RPBE": {"on_each_member's_sign": {"agree": 1, "disagree": 1}, "on_each_pair's_order": {"agree": 1, "disagree": 0}}, "all methods": {"on_each_member's_sign": {"agree": 1, "disagree": 1}, "on_each_pair's_order": {"agree": 1, "disagree": 0}}, "HSE06-D3(BJ) against r²SCAN+rVV10": {"on_each_member's_sign": {"agree": 1, "disagree": 1}, "on_each_pair's_order": {"agree": 1, "disagree": 0}, "mean_difference": 0.595, "mean_absolute_difference_as_percent_of_the_mean_size": 201.7, "mean_absolute_difference_in_changes_between_members_as_percent_of_their_mean_size": 5.1}, "rev-vdW-DF2 against r²SCAN+rVV10": {"on_each_member's_sign": {"agree": 2, "disagree": 0}, "on_each_pair's_order": {"agree": 1, "disagree": 0}, "mean_difference": -0.015, "mean_absolute_difference_as_percent_of_the_mean_size": 5.1, "mean_absolute_difference_in_changes_between_members_as_percent_of_their_mean_size": 1.7}, "RPBE against r²SCAN+rVV10": {"on_each_member's_sign": {"agree": 1, "disagree": 1}, "on_each_pair's_order": {"agree": 1, "disagree": 0}, "mean_difference": 0.655, "mean_absolute_difference_as_percent_of_the_mean_size": 222.0, "mean_absolute_difference_in_changes_between_members_as_percent_of_their_mean_size": 32.2}}}, {"quantity": "the adsorption energy, in eV", "methods_and_checks": ["Plane-wave PAW DFT on slabs in VASP 6.6.1, with no zero-point terms. A learned potential proposed the structures, r²SCAN+rVV10 converged them, and any other method is a single point on those. This sort of step hasn't been checked against measurements. Where 17 of our saddles' energies from the gas were set against experiments, mostly for small molecules on silicon and metals, r²SCAN+rVV10 was off by 0.38 eV on average (70% of their mean size), and too low in 16. On the same structures the error was 0.30 eV (55%) in rev-vdW-DF2, 0.28 eV (51%) in RPBE. These checks, and any counts of repeated searches, are from calculations in our DFT code, another code. On our DFT code's structures for 81 cases, VASP's barriers and energies differed from that code's by a mean 0.016 eV in r²SCAN+rVV10 (1.4% of their mean size), by 0.009 eV or less in HSE06-D3(BJ) and RPBE (under 1%), and by 0.031 eV in rev-vdW-DF2 (3%). In the 38 quickest of 64 cases that were repeated whole, r²SCAN+rVV10's values differed by a median 0.013 eV (1%). But three of those searches ended with another path or site, and had values up to fourfold, or 1.5 eV, apart. RPBE has no dispersion term, so can put a state that dispersion binds, as it does a large adsorbed molecule, far too high. The methods' agreement is therefore also counted without it."], "members": [{"member": "hydroxylated α-Al₂O₃(0001), with 15.3 bridging OH per nm²", "note": "Its own record lists a doubt.", "r²SCAN+rVV10": -0.87, "HSE06-D3(BJ)": -0.69, "rev-vdW-DF2": -0.78, "RPBE": -0.08}, {"member": "α-cristobalite SiO₂(101) with 4.9 single silanols per nm²", "note": "Its own record lists a doubt.", "r²SCAN+rVV10": -0.93, "HSE06-D3(BJ)": -0.86, "rev-vdW-DF2": -0.86, "RPBE": -0.41}], "agreement": {"margin": 0.03, "all methods but RPBE": {"on_each_member's_sign": {"agree": 2, "disagree": 0}, "on_each_pair's_order": {"agree": 1, "disagree": 0}}, "all methods": {"on_each_member's_sign": {"agree": 2, "disagree": 0}, "on_each_pair's_order": {"agree": 1, "disagree": 0}}, "HSE06-D3(BJ) against r²SCAN+rVV10": {"on_each_member's_sign": {"agree": 2, "disagree": 0}, "on_each_pair's_order": {"agree": 1, "disagree": 0}, "mean_difference": 0.125, "mean_absolute_difference_as_percent_of_the_mean_size": 13.9, "mean_absolute_difference_in_changes_between_members_as_percent_of_their_mean_size": 183.3}, "rev-vdW-DF2 against r²SCAN+rVV10": {"on_each_member's_sign": {"agree": 2, "disagree": 0}, "on_each_pair's_order": {"agree": 1, "disagree": 0}, "mean_difference": 0.08, "mean_absolute_difference_as_percent_of_the_mean_size": 8.9, "mean_absolute_difference_in_changes_between_members_as_percent_of_their_mean_size": 33.3}, "RPBE against r²SCAN+rVV10": {"on_each_member's_sign": {"agree": 2, "disagree": 0}, "on_each_pair's_order": {"agree": 1, "disagree": 0}, "mean_difference": 0.655, "mean_absolute_difference_as_percent_of_the_mean_size": 72.8, "mean_absolute_difference_in_changes_between_members_as_percent_of_their_mean_size": 450.0}}}, {"quantity": "the reaction energy, in eV", "methods_and_checks": ["Plane-wave PAW DFT on slabs in VASP 6.6.1, with no zero-point terms. A learned potential proposed the structures, r²SCAN+rVV10 converged them, and any other method is a single point on those. This sort of step hasn't been checked against measurements. Where 17 of our saddles' energies from the gas were set against experiments, mostly for small molecules on silicon and metals, r²SCAN+rVV10 was off by 0.38 eV on average (70% of their mean size), and too low in 16. On the same structures the error was 0.30 eV (55%) in rev-vdW-DF2, 0.28 eV (51%) in RPBE. These checks, and any counts of repeated searches, are from calculations in our DFT code, another code. On our DFT code's structures for 81 cases, VASP's barriers and energies differed from that code's by a mean 0.016 eV in r²SCAN+rVV10 (1.4% of their mean size), by 0.009 eV or less in HSE06-D3(BJ) and RPBE (under 1%), and by 0.031 eV in rev-vdW-DF2 (3%). In the 38 quickest of 64 cases that were repeated whole, r²SCAN+rVV10's values differed by a median 0.013 eV (1%). But three of those searches ended with another path or site, and had values up to fourfold, or 1.5 eV, apart. RPBE has no dispersion term, so can put a state that dispersion binds, as it does a large adsorbed molecule, far too high. The methods' agreement is therefore also counted without it."], "members": [{"member": "hydroxylated α-Al₂O₃(0001), with 15.3 bridging OH per nm²", "note": "Its own record lists a doubt.", "r²SCAN+rVV10": -4.22, "HSE06-D3(BJ)": -4.16, "rev-vdW-DF2": -4.05, "RPBE": -3.83}, {"member": "α-cristobalite SiO₂(101) with 4.9 single silanols per nm²", "note": "Its own record lists a doubt.", "r²SCAN+rVV10": -4.0, "HSE06-D3(BJ)": -3.95, "rev-vdW-DF2": -3.8, "RPBE": -3.64}], "agreement": {"margin": 0.03, "all methods but RPBE": {"on_each_member's_sign": {"agree": 2, "disagree": 0}, "on_each_pair's_order": {"agree": 1, "disagree": 0}}, "all methods": {"on_each_member's_sign": {"agree": 2, "disagree": 0}, "on_each_pair's_order": {"agree": 1, "disagree": 0}}, "HSE06-D3(BJ) against r²SCAN+rVV10": {"on_each_member's_sign": {"agree": 2, "disagree": 0}, "on_each_pair's_order": {"agree": 1, "disagree": 0}, "mean_difference": 0.055, "mean_absolute_difference_as_percent_of_the_mean_size": 1.3, "mean_absolute_difference_in_changes_between_members_as_percent_of_their_mean_size": 4.5}, "rev-vdW-DF2 against r²SCAN+rVV10": {"on_each_member's_sign": {"agree": 2, "disagree": 0}, "on_each_pair's_order": {"agree": 1, "disagree": 0}, "mean_difference": 0.185, "mean_absolute_difference_as_percent_of_the_mean_size": 4.5, "mean_absolute_difference_in_changes_between_members_as_percent_of_their_mean_size": 13.6}, "RPBE against r²SCAN+rVV10": {"on_each_member's_sign": {"agree": 2, "disagree": 0}, "on_each_pair's_order": {"agree": 1, "disagree": 0}, "mean_difference": 0.375, "mean_absolute_difference_as_percent_of_the_mean_size": 9.1, "mean_absolute_difference_in_changes_between_members_as_percent_of_their_mean_size": 13.6}}}]}